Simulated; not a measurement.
{"series": "a molecule that takes the H off one passivated site (at H99, a dangling bond on Ge, backed by two Ge and one O) in a stack of GeO₂ on Ge(001), by the molecule", "what_changes": "the molecule", "about": "These values are gathered from the members' own records, and the series may have further members that aren't given here. A pair of members is compared in the methods that have both. The methods disagree on it if two put it in opposite orders, each by more than any stated margin, and it's otherwise too close to tell if one is within that margin. Signs are counted likewise. A percentage is null where the mean size is within the margin. Agreement between methods doesn't show that they're right.", "quantities": [{"quantity": "the barrier from the start, in eV", "methods_and_checks": [{"for": ["HF"], "about": "Plane-wave PAW DFT, with waves that fade out about a cutoff of 510 eV and end at 561, the one k-point (¼, ¼, ¼) and 0.01 eV of Gaussian smearing. A learned potential proposed each route, and r²SCAN and HSE06 each relaxed its ends and its elastic band, unless a member's note says otherwise. The other hybrids are single points on HSE06's path, and the other functionals on r²SCAN's. Each member has its own lowest route, so the partner atoms can differ, as well as what the series changes. A route has a start and an end. Each is this route's own local minimum, with the reactants or the products side by side, and their lowest form can lie well under it. A site alone was relaxed once from the clean stack's structure, with no search for lower forms. Against 10 measured activation energies of H₂'s reaction with dangling bonds and of the H's loss, with zero-point terms, HSE06 was 0.35 eV off on average (16% of their size). That missed our marks, but beat predicting no change between like cases. The others' mean misses were: HISS 0.36 eV (17%), r²SCAN 0.39 eV (18%). At the Si and Ge of a channel, its barriers counted from H₂ in the gas were on average 0.33 eV too low (21%), and its energies to free an H atom 0.48 eV too high (18%). Some of the measured barriers count from H₂ dissolved in the oxide, which could move that first error by 0.1 eV (6%) either way. Those are all in Si, SiGe, SiC or SiO₂, and no other material's, passivant's or step's energy was checked."}, {"for": ["H₂", "H₂O", "NH₃"], "about": "Plane-wave PAW DFT, with waves that fade out about a cutoff of 510 eV and end at 561, the one k-point (¼, ¼, ¼) and 0.01 eV of Gaussian smearing. A learned potential proposed each route, and r²SCAN and HSE06 each relaxed its ends and its elastic band, unless a member's note says otherwise. The other hybrids are single points on HSE06's path, and the other functionals on r²SCAN's. Each member has its own lowest route, so the partner atoms can differ, as well as what the series changes. A route has a start and an end. Each is this route's own local minimum, with the reactants or the products side by side, and their lowest form can lie well under it. Against 10 measured activation energies of H₂'s reaction with dangling bonds and of the H's loss, with zero-point terms, HSE06 was 0.35 eV off on average (16% of their size). That missed our marks, but beat predicting no change between like cases. The others' mean misses were: HISS 0.36 eV (17%), r²SCAN 0.39 eV (18%). At the Si and Ge of a channel, its barriers counted from H₂ in the gas were on average 0.33 eV too low (21%), and its energies to free an H atom 0.48 eV too high (18%). Some of the measured barriers count from H₂ dissolved in the oxide, which could move that first error by 0.1 eV (6%) either way. Those are all in Si, SiGe, SiC or SiO₂, and no other material's, passivant's or step's energy was checked."}], "members": [{"member": "HF", "HSE06": 1.74, "HISS": 1.95, "r²SCAN": 1.57, "r²SCAN+rVV10": 1.55, "RPBE": 1.35}, {"member": "H₂", "note": "In HSE06 and r²SCAN the program warned that an end may lie above its minimum, which would make the barrier from it too low. In HSE06 the path passes a well of at least 0.48 eV, so it is more than one step, and only one of its tops was climbed. In r²SCAN the path passes a well of at least 0.51 eV, so it is more than one step, and only one of its tops was climbed. In r²SCAN the path dips at least 0.05 eV under its end on that side of the top, so the barrier from that dip is higher.", "HSE06": 2.55, "HISS": 2.85, "r²SCAN": 2.48, "r²SCAN+rVV10": 2.46, "RPBE": 2.29}, {"member": "H₂O", "note": "In HSE06 and r²SCAN the program warned that an end may lie above its minimum, which would make the barrier from it too low. In HSE06 the path from the end has to climb at least 1.55 eV out of a well past the top, which is more than its barrier. So no rate is given that way. In HSE06 the path passes a well of at least 1.55 eV, so it is more than one step, and only one of its tops was climbed. In HSE06 the path dips at least 1.24 eV under its start on that side of the top, so the barrier from that dip is higher. In r²SCAN the path from the end has to climb at least 1.47 eV out of a well past the top, which is more than its barrier. So no rate is given that way. In r²SCAN the path passes a well of at least 1.47 eV, so it is more than one step, and only one of its tops was climbed. In r²SCAN the path dips at least 1.26 eV under its start on that side of the top, so the barrier from that dip is higher. In r²SCAN another route's end, with the products placed otherwise, lies 0.61 eV under this one's, so the barrier from there is that much higher.", "HSE06": 0.99, "HISS": 1.23, "r²SCAN": 0.87, "r²SCAN+rVV10": 0.85, "RPBE": 0.69}, {"member": "NH₃", "note": "In HSE06 and r²SCAN the step between the relaxed ends differs from its name, as Ge90–N195 also breaks and Ge126–N195 also forms. In HSE06 and r²SCAN the program warned that an end may lie above its minimum, which would make the barrier from it too low. In HSE06 and r²SCAN an atom over 5 Å away moves by over 0.4 Å between the ends, so the energies may include a change in the stack itself. In HSE06 the path passes a well of at least 0.56 eV, so it is more than one step, and only one of its tops was climbed. In HSE06 the path dips at least 0.08 eV under its start on that side of the top, so the barrier from that dip is higher. In r²SCAN the path passes a well of at least 0.65 eV, so it is more than one step, and only one of its tops was climbed. In r²SCAN the path dips at least 0.20 eV under its start on that side of the top, so the barrier from that dip is higher.", "HSE06": 1.49, "HISS": 1.68, "r²SCAN": 1.4, "r²SCAN+rVV10": 1.38, "RPBE": 1.26}], "agreement": {"margin": 0.05, "all methods": {"on_each_member's_sign": {"agree": 4, "disagree": 0}, "on_each_pair's_order": {"agree": 6, "disagree": 0}}, "HISS against HSE06": {"on_each_member's_sign": {"agree": 4, "disagree": 0}, "on_each_pair's_order": {"agree": 6, "disagree": 0}, "mean_difference": 0.235, "mean_absolute_difference_as_percent_of_the_mean_size": 13.9, "mean_absolute_difference_in_changes_between_members_as_percent_of_their_mean_size": 7.3}, "r²SCAN against HSE06": {"on_each_member's_sign": {"agree": 4, "disagree": 0}, "on_each_pair's_order": {"agree": 6, "disagree": 0}, "mean_difference": -0.112, "mean_absolute_difference_as_percent_of_the_mean_size": 6.6, "mean_absolute_difference_in_changes_between_members_as_percent_of_their_mean_size": 6.7}, "r²SCAN+rVV10 against HSE06": {"on_each_member's_sign": {"agree": 4, "disagree": 0}, "on_each_pair's_order": {"agree": 6, "disagree": 0}, "mean_difference": -0.132, "mean_absolute_difference_as_percent_of_the_mean_size": 7.8, "mean_absolute_difference_in_changes_between_members_as_percent_of_their_mean_size": 6.7}, "RPBE against HSE06": {"on_each_member's_sign": {"agree": 4, "disagree": 0}, "on_each_pair's_order": {"agree": 6, "disagree": 0}, "mean_difference": -0.295, "mean_absolute_difference_as_percent_of_the_mean_size": 17.4, "mean_absolute_difference_in_changes_between_members_as_percent_of_their_mean_size": 10.5}}}, {"quantity": "the reverse barrier, in eV", "methods_and_checks": [{"for": ["HF"], "about": "Plane-wave PAW DFT, with waves that fade out about a cutoff of 510 eV and end at 561, the one k-point (¼, ¼, ¼) and 0.01 eV of Gaussian smearing. A learned potential proposed each route, and r²SCAN and HSE06 each relaxed its ends and its elastic band, unless a member's note says otherwise. The other hybrids are single points on HSE06's path, and the other functionals on r²SCAN's. Each member has its own lowest route, so the partner atoms can differ, as well as what the series changes. A route has a start and an end. Each is this route's own local minimum, with the reactants or the products side by side, and their lowest form can lie well under it. A site alone was relaxed once from the clean stack's structure, with no search for lower forms. Against 10 measured activation energies of H₂'s reaction with dangling bonds and of the H's loss, with zero-point terms, HSE06 was 0.35 eV off on average (16% of their size). That missed our marks, but beat predicting no change between like cases. The others' mean misses were: HISS 0.36 eV (17%), r²SCAN 0.39 eV (18%). At the Si and Ge of a channel, its barriers counted from H₂ in the gas were on average 0.33 eV too low (21%), and its energies to free an H atom 0.48 eV too high (18%). Some of the measured barriers count from H₂ dissolved in the oxide, which could move that first error by 0.1 eV (6%) either way. Those are all in Si, SiGe, SiC or SiO₂, and no other material's, passivant's or step's energy was checked."}, {"for": ["H₂", "H₂O", "NH₃"], "about": "Plane-wave PAW DFT, with waves that fade out about a cutoff of 510 eV and end at 561, the one k-point (¼, ¼, ¼) and 0.01 eV of Gaussian smearing. A learned potential proposed each route, and r²SCAN and HSE06 each relaxed its ends and its elastic band, unless a member's note says otherwise. The other hybrids are single points on HSE06's path, and the other functionals on r²SCAN's. Each member has its own lowest route, so the partner atoms can differ, as well as what the series changes. A route has a start and an end. Each is this route's own local minimum, with the reactants or the products side by side, and their lowest form can lie well under it. Against 10 measured activation energies of H₂'s reaction with dangling bonds and of the H's loss, with zero-point terms, HSE06 was 0.35 eV off on average (16% of their size). That missed our marks, but beat predicting no change between like cases. The others' mean misses were: HISS 0.36 eV (17%), r²SCAN 0.39 eV (18%). At the Si and Ge of a channel, its barriers counted from H₂ in the gas were on average 0.33 eV too low (21%), and its energies to free an H atom 0.48 eV too high (18%). Some of the measured barriers count from H₂ dissolved in the oxide, which could move that first error by 0.1 eV (6%) either way. Those are all in Si, SiGe, SiC or SiO₂, and no other material's, passivant's or step's energy was checked."}], "members": [{"member": "HF", "HSE06": 1.69, "HISS": 1.9, "r²SCAN": 1.65, "r²SCAN+rVV10": 1.64, "RPBE": 1.43}, {"member": "H₂", "note": "In HSE06 and r²SCAN the program warned that an end may lie above its minimum, which would make the barrier from it too low. In HSE06 the path passes a well of at least 0.48 eV, so it is more than one step, and only one of its tops was climbed. In r²SCAN the path passes a well of at least 0.51 eV, so it is more than one step, and only one of its tops was climbed. In r²SCAN the path dips at least 0.05 eV under its end on that side of the top, so the barrier from that dip is higher.", "HSE06": 2.74, "HISS": 3.0, "r²SCAN": 2.67, "r²SCAN+rVV10": 2.65, "RPBE": 2.54}, {"member": "H₂O", "note": "In HSE06 and r²SCAN the program warned that an end may lie above its minimum, which would make the barrier from it too low. In HSE06 the path from the end has to climb at least 1.55 eV out of a well past the top, which is more than its barrier. So no rate is given that way. In HSE06 the path passes a well of at least 1.55 eV, so it is more than one step, and only one of its tops was climbed. In HSE06 the path dips at least 1.24 eV under its start on that side of the top, so the barrier from that dip is higher. In r²SCAN the path from the end has to climb at least 1.47 eV out of a well past the top, which is more than its barrier. So no rate is given that way. In r²SCAN the path passes a well of at least 1.47 eV, so it is more than one step, and only one of its tops was climbed. In r²SCAN the path dips at least 1.26 eV under its start on that side of the top, so the barrier from that dip is higher. In r²SCAN another route's end, with the products placed otherwise, lies 0.61 eV under this one's, so the barrier from there is that much higher.", "HSE06": 0.58, "HISS": 0.74, "r²SCAN": 0.51, "r²SCAN+rVV10": 0.5, "RPBE": 0.44}, {"member": "NH₃", "note": "In HSE06 and r²SCAN the step between the relaxed ends differs from its name, as Ge90–N195 also breaks and Ge126–N195 also forms. In HSE06 and r²SCAN the program warned that an end may lie above its minimum, which would make the barrier from it too low. In HSE06 and r²SCAN an atom over 5 Å away moves by over 0.4 Å between the ends, so the energies may include a change in the stack itself. In HSE06 the path passes a well of at least 0.56 eV, so it is more than one step, and only one of its tops was climbed. In HSE06 the path dips at least 0.08 eV under its start on that side of the top, so the barrier from that dip is higher. In r²SCAN the path passes a well of at least 0.65 eV, so it is more than one step, and only one of its tops was climbed. In r²SCAN the path dips at least 0.20 eV under its start on that side of the top, so the barrier from that dip is higher.", "HSE06": 1.93, "HISS": 2.12, "r²SCAN": 1.94, "r²SCAN+rVV10": 1.93, "RPBE": 1.75}], "agreement": {"margin": 0.05, "all methods": {"on_each_member's_sign": {"agree": 4, "disagree": 0}, "on_each_pair's_order": {"agree": 6, "disagree": 0}}, "HISS against HSE06": {"on_each_member's_sign": {"agree": 4, "disagree": 0}, "on_each_pair's_order": {"agree": 6, "disagree": 0}, "mean_difference": 0.205, "mean_absolute_difference_as_percent_of_the_mean_size": 11.8, "mean_absolute_difference_in_changes_between_members_as_percent_of_their_mean_size": 4.8}, "r²SCAN against HSE06": {"on_each_member's_sign": {"agree": 4, "disagree": 0}, "on_each_pair's_order": {"agree": 6, "disagree": 0}, "mean_difference": -0.0425, "mean_absolute_difference_as_percent_of_the_mean_size": 2.7, "mean_absolute_difference_in_changes_between_members_as_percent_of_their_mean_size": 4.0}, "r²SCAN+rVV10 against HSE06": {"on_each_member's_sign": {"agree": 4, "disagree": 0}, "on_each_pair's_order": {"agree": 6, "disagree": 0}, "mean_difference": -0.055, "mean_absolute_difference_as_percent_of_the_mean_size": 3.2, "mean_absolute_difference_in_changes_between_members_as_percent_of_their_mean_size": 4.5}, "RPBE against HSE06": {"on_each_member's_sign": {"agree": 4, "disagree": 0}, "on_each_pair's_order": {"agree": 6, "disagree": 0}, "mean_difference": -0.195, "mean_absolute_difference_as_percent_of_the_mean_size": 11.2, "mean_absolute_difference_in_changes_between_members_as_percent_of_their_mean_size": 5.7}}}, {"quantity": "the reaction energy, in eV", "methods_and_checks": [{"for": ["HF"], "about": "Plane-wave PAW DFT, with waves that fade out about a cutoff of 510 eV and end at 561, the one k-point (¼, ¼, ¼) and 0.01 eV of Gaussian smearing. A learned potential proposed each route, and r²SCAN and HSE06 each relaxed its ends and its elastic band, unless a member's note says otherwise. The other hybrids are single points on HSE06's path, and the other functionals on r²SCAN's. Each member has its own lowest route, so the partner atoms can differ, as well as what the series changes. A route has a start and an end. Each is this route's own local minimum, with the reactants or the products side by side, and their lowest form can lie well under it. A site alone was relaxed once from the clean stack's structure, with no search for lower forms. Against 10 measured activation energies of H₂'s reaction with dangling bonds and of the H's loss, with zero-point terms, HSE06 was 0.35 eV off on average (16% of their size). That missed our marks, but beat predicting no change between like cases. The others' mean misses were: HISS 0.36 eV (17%), r²SCAN 0.39 eV (18%). At the Si and Ge of a channel, its barriers counted from H₂ in the gas were on average 0.33 eV too low (21%), and its energies to free an H atom 0.48 eV too high (18%). Some of the measured barriers count from H₂ dissolved in the oxide, which could move that first error by 0.1 eV (6%) either way. Those are all in Si, SiGe, SiC or SiO₂, and no other material's, passivant's or step's energy was checked."}, {"for": ["H₂", "H₂O", "NH₃"], "about": "Plane-wave PAW DFT, with waves that fade out about a cutoff of 510 eV and end at 561, the one k-point (¼, ¼, ¼) and 0.01 eV of Gaussian smearing. A learned potential proposed each route, and r²SCAN and HSE06 each relaxed its ends and its elastic band, unless a member's note says otherwise. The other hybrids are single points on HSE06's path, and the other functionals on r²SCAN's. Each member has its own lowest route, so the partner atoms can differ, as well as what the series changes. A route has a start and an end. Each is this route's own local minimum, with the reactants or the products side by side, and their lowest form can lie well under it. Against 10 measured activation energies of H₂'s reaction with dangling bonds and of the H's loss, with zero-point terms, HSE06 was 0.35 eV off on average (16% of their size). That missed our marks, but beat predicting no change between like cases. The others' mean misses were: HISS 0.36 eV (17%), r²SCAN 0.39 eV (18%). At the Si and Ge of a channel, its barriers counted from H₂ in the gas were on average 0.33 eV too low (21%), and its energies to free an H atom 0.48 eV too high (18%). Some of the measured barriers count from H₂ dissolved in the oxide, which could move that first error by 0.1 eV (6%) either way. Those are all in Si, SiGe, SiC or SiO₂, and no other material's, passivant's or step's energy was checked."}], "members": [{"member": "HF", "HSE06": 0.05, "HISS": 0.05, "r²SCAN": -0.08, "r²SCAN+rVV10": -0.09, "RPBE": -0.08}, {"member": "H₂", "note": "In HSE06 and r²SCAN the program warned that an end may lie above its minimum, which would make the barrier from it too low. In HSE06 the path passes a well of at least 0.48 eV, so it is more than one step, and only one of its tops was climbed. In r²SCAN the path passes a well of at least 0.51 eV, so it is more than one step, and only one of its tops was climbed. In r²SCAN the path dips at least 0.05 eV under its end on that side of the top, so the barrier from that dip is higher.", "HSE06": -0.19, "HISS": -0.16, "r²SCAN": -0.19, "r²SCAN+rVV10": -0.19, "RPBE": -0.26}, {"member": "H₂O", "note": "In HSE06 and r²SCAN the program warned that an end may lie above its minimum, which would make the barrier from it too low. In HSE06 the path from the end has to climb at least 1.55 eV out of a well past the top, which is more than its barrier. So no rate is given that way. In HSE06 the path passes a well of at least 1.55 eV, so it is more than one step, and only one of its tops was climbed. In HSE06 the path dips at least 1.24 eV under its start on that side of the top, so the barrier from that dip is higher. In r²SCAN the path from the end has to climb at least 1.47 eV out of a well past the top, which is more than its barrier. So no rate is given that way. In r²SCAN the path passes a well of at least 1.47 eV, so it is more than one step, and only one of its tops was climbed. In r²SCAN the path dips at least 1.26 eV under its start on that side of the top, so the barrier from that dip is higher. In r²SCAN another route's end, with the products placed otherwise, lies 0.61 eV under this one's, so the barrier from there is that much higher.", "HSE06": 0.41, "HISS": 0.49, "r²SCAN": 0.36, "r²SCAN+rVV10": 0.36, "RPBE": 0.24}, {"member": "NH₃", "note": "In HSE06 and r²SCAN the step between the relaxed ends differs from its name, as Ge90–N195 also breaks and Ge126–N195 also forms. In HSE06 and r²SCAN the program warned that an end may lie above its minimum, which would make the barrier from it too low. In HSE06 and r²SCAN an atom over 5 Å away moves by over 0.4 Å between the ends, so the energies may include a change in the stack itself. In HSE06 the path passes a well of at least 0.56 eV, so it is more than one step, and only one of its tops was climbed. In HSE06 the path dips at least 0.08 eV under its start on that side of the top, so the barrier from that dip is higher. In r²SCAN the path passes a well of at least 0.65 eV, so it is more than one step, and only one of its tops was climbed. In r²SCAN the path dips at least 0.20 eV under its start on that side of the top, so the barrier from that dip is higher.", "HSE06": -0.44, "HISS": -0.45, "r²SCAN": -0.54, "r²SCAN+rVV10": -0.55, "RPBE": -0.49}], "agreement": {"margin": 0.05, "all methods": {"on_each_member's_sign": {"agree": 3, "disagree": 0, "too_close_to_tell": 1}, "on_each_pair's_order": {"agree": 6, "disagree": 0}}, "HISS against HSE06": {"on_each_member's_sign": {"agree": 3, "disagree": 0, "too_close_to_tell": 1}, "on_each_pair's_order": {"agree": 6, "disagree": 0}, "mean_difference": 0.025, "mean_absolute_difference_as_percent_of_the_mean_size": 11.0, "mean_absolute_difference_in_changes_between_members_as_percent_of_their_mean_size": 10.8}, "r²SCAN against HSE06": {"on_each_member's_sign": {"agree": 3, "disagree": 0, "too_close_to_tell": 1}, "on_each_pair's_order": {"agree": 6, "disagree": 0}, "mean_difference": -0.07, "mean_absolute_difference_as_percent_of_the_mean_size": 25.7, "mean_absolute_difference_in_changes_between_members_as_percent_of_their_mean_size": 15.8}, "r²SCAN+rVV10 against HSE06": {"on_each_member's_sign": {"agree": 3, "disagree": 0, "too_close_to_tell": 1}, "on_each_pair's_order": {"agree": 6, "disagree": 0}, "mean_difference": -0.075, "mean_absolute_difference_as_percent_of_the_mean_size": 27.5, "mean_absolute_difference_in_changes_between_members_as_percent_of_their_mean_size": 17.2}, "RPBE against HSE06": {"on_each_member's_sign": {"agree": 3, "disagree": 0, "too_close_to_tell": 1}, "on_each_pair's_order": {"agree": 6, "disagree": 0}, "mean_difference": -0.105, "mean_absolute_difference_as_percent_of_the_mean_size": 38.5, "mean_absolute_difference_in_changes_between_members_as_percent_of_their_mean_size": 15.1}}}, {"quantity": "the top's height over the separated reactants, with the site neutral, any molecule in the gas and any carrier at the band edge of Ge, in eV", "methods_and_checks": [{"for": ["HF"], "about": "Plane-wave PAW DFT, with waves that fade out about a cutoff of 510 eV and end at 561, the one k-point (¼, ¼, ¼) and 0.01 eV of Gaussian smearing. A learned potential proposed each route, and r²SCAN and HSE06 each relaxed its ends and its elastic band, unless a member's note says otherwise. The other hybrids are single points on HSE06's path, and the other functionals on r²SCAN's. Each member has its own lowest route, so the partner atoms can differ, as well as what the series changes. A route has a start and an end. Each is this route's own local minimum, with the reactants or the products side by side, and their lowest form can lie well under it. A site alone was relaxed once from the clean stack's structure, with no search for lower forms. Against 10 measured activation energies of H₂'s reaction with dangling bonds and of the H's loss, with zero-point terms, HSE06 was 0.35 eV off on average (16% of their size). That missed our marks, but beat predicting no change between like cases. The others' mean misses were: HISS 0.36 eV (17%), r²SCAN 0.39 eV (18%). At the Si and Ge of a channel, its barriers counted from H₂ in the gas were on average 0.33 eV too low (21%), and its energies to free an H atom 0.48 eV too high (18%). Some of the measured barriers count from H₂ dissolved in the oxide, which could move that first error by 0.1 eV (6%) either way. Those are all in Si, SiGe, SiC or SiO₂, and no other material's, passivant's or step's energy was checked."}, {"for": ["H₂", "H₂O", "NH₃"], "about": "Plane-wave PAW DFT, with waves that fade out about a cutoff of 510 eV and end at 561, the one k-point (¼, ¼, ¼) and 0.01 eV of Gaussian smearing. A learned potential proposed each route, and r²SCAN and HSE06 each relaxed its ends and its elastic band, unless a member's note says otherwise. The other hybrids are single points on HSE06's path, and the other functionals on r²SCAN's. Each member has its own lowest route, so the partner atoms can differ, as well as what the series changes. A route has a start and an end. Each is this route's own local minimum, with the reactants or the products side by side, and their lowest form can lie well under it. Against 10 measured activation energies of H₂'s reaction with dangling bonds and of the H's loss, with zero-point terms, HSE06 was 0.35 eV off on average (16% of their size). That missed our marks, but beat predicting no change between like cases. The others' mean misses were: HISS 0.36 eV (17%), r²SCAN 0.39 eV (18%). At the Si and Ge of a channel, its barriers counted from H₂ in the gas were on average 0.33 eV too low (21%), and its energies to free an H atom 0.48 eV too high (18%). Some of the measured barriers count from H₂ dissolved in the oxide, which could move that first error by 0.1 eV (6%) either way. Those are all in Si, SiGe, SiC or SiO₂, and no other material's, passivant's or step's energy was checked."}], "members": [{"member": "HF", "HSE06": 1.77, "HISS": 1.93, "r²SCAN": 1.37, "r²SCAN+rVV10": 1.19, "RPBE": 1.78}, {"member": "H₂", "note": "In HSE06 and r²SCAN the program warned that an end may lie above its minimum, which would make the barrier from it too low. In HSE06 the path passes a well of at least 0.48 eV, so it is more than one step, and only one of its tops was climbed. In r²SCAN the path passes a well of at least 0.51 eV, so it is more than one step, and only one of its tops was climbed. In r²SCAN the path dips at least 0.05 eV under its end on that side of the top, so the barrier from that dip is higher.", "HSE06": 2.99, "HISS": 3.21, "r²SCAN": 2.84, "r²SCAN+rVV10": 2.72, "RPBE": 3.06}, {"member": "H₂O", "note": "In HSE06 and r²SCAN the program warned that an end may lie above its minimum, which would make the barrier from it too low. In HSE06 the path from the end has to climb at least 1.55 eV out of a well past the top, which is more than its barrier. So no rate is given that way. In HSE06 the path passes a well of at least 1.55 eV, so it is more than one step, and only one of its tops was climbed. In HSE06 the path dips at least 1.24 eV under its start on that side of the top, so the barrier from that dip is higher. In r²SCAN the path from the end has to climb at least 1.47 eV out of a well past the top, which is more than its barrier. So no rate is given that way. In r²SCAN the path passes a well of at least 1.47 eV, so it is more than one step, and only one of its tops was climbed. In r²SCAN the path dips at least 1.26 eV under its start on that side of the top, so the barrier from that dip is higher. In r²SCAN another route's end, with the products placed otherwise, lies 0.61 eV under this one's, so the barrier from there is that much higher.", "HSE06": 1.48, "HISS": 1.62, "r²SCAN": 1.13, "r²SCAN+rVV10": 0.91, "RPBE": 1.74}, {"member": "NH₃", "note": "In HSE06 and r²SCAN the step between the relaxed ends differs from its name, as Ge90–N195 also breaks and Ge126–N195 also forms. In HSE06 and r²SCAN the program warned that an end may lie above its minimum, which would make the barrier from it too low. In HSE06 and r²SCAN an atom over 5 Å away moves by over 0.4 Å between the ends, so the energies may include a change in the stack itself. In HSE06 the path passes a well of at least 0.56 eV, so it is more than one step, and only one of its tops was climbed. In HSE06 the path dips at least 0.08 eV under its start on that side of the top, so the barrier from that dip is higher. In r²SCAN the path passes a well of at least 0.65 eV, so it is more than one step, and only one of its tops was climbed. In r²SCAN the path dips at least 0.20 eV under its start on that side of the top, so the barrier from that dip is higher.", "HSE06": 2.23, "HISS": 2.37, "r²SCAN": 1.87, "r²SCAN+rVV10": 1.58, "RPBE": 2.62}], "agreement": {"margin": 0.05, "all methods": {"on_each_member's_sign": {"agree": 4, "disagree": 0}, "on_each_pair's_order": {"agree": 5, "disagree": 0, "too_close_to_tell": 1}}, "HISS against HSE06": {"on_each_member's_sign": {"agree": 4, "disagree": 0}, "on_each_pair's_order": {"agree": 6, "disagree": 0}, "mean_difference": 0.165, "mean_absolute_difference_as_percent_of_the_mean_size": 7.8, "mean_absolute_difference_in_changes_between_members_as_percent_of_their_mean_size": 5.2}, "r²SCAN against HSE06": {"on_each_member's_sign": {"agree": 4, "disagree": 0}, "on_each_pair's_order": {"agree": 6, "disagree": 0}, "mean_difference": -0.315, "mean_absolute_difference_as_percent_of_the_mean_size": 14.9, "mean_absolute_difference_in_changes_between_members_as_percent_of_their_mean_size": 15.2}, "r²SCAN+rVV10 against HSE06": {"on_each_member's_sign": {"agree": 4, "disagree": 0}, "on_each_pair's_order": {"agree": 6, "disagree": 0}, "mean_difference": -0.517, "mean_absolute_difference_as_percent_of_the_mean_size": 24.4, "mean_absolute_difference_in_changes_between_members_as_percent_of_their_mean_size": 23.0}, "RPBE against HSE06": {"on_each_member's_sign": {"agree": 4, "disagree": 0}, "on_each_pair's_order": {"agree": 5, "disagree": 0, "too_close_to_tell": 1}, "mean_difference": 0.182, "mean_absolute_difference_as_percent_of_the_mean_size": 8.6, "mean_absolute_difference_in_changes_between_members_as_percent_of_their_mean_size": 26.7}}}]}